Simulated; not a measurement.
{"formula": "NH4Ni(HCO2)Cl2", "space_group": "C2/c", "property": "electric field gradients and quadrupole couplings", "method": {"name": "r²SCAN+U+rVV10 (U = 2.4 eV on Ni)", "program": "our DFT code", "known_error": "In our tests on 74 crystals, none a known magnet or with a U, 83 quadrupole couplings lay typically 10% from the measured ones, but small ones can be far off, and in four salts with nearly degenerate d orbitals Fe's Mössbauer splittings were mostly 1.6 to 3 times too large."}, "notes": ["The gradients are for atoms at rest. Vzz is the tensor's principal value of largest size. A coupling is the size of eQVzz/h, for the isotope's tabulated quadrupole moment Q (Stone, IAEA, INDC(NDS)-0833, 2021). A site's number counts its element's sites in the structure's order.", "The gradient at Ni is less sure than the known error says. In our repeats of gradients over 0.3 × 10²¹ V/m² that passed our other checks, our DFT code's and VASP's sizes differed by over a quarter at 17 of 48 sites of Ni and 12 of 44 of Ir, against 4% of all others.", "The gradients are those of the magnetic state, whose order, uneven filling of the orbitals or slight distortion can give a site a gradient or an asymmetry that the structure's symmetry forbids. Where it makes a site's atoms differ, the largest is given. An NQR line leaves out the hyperfine field of that order, which would split it.", "Our tests had no ²H, and no ¹⁴N in a molecule. Where water or a CH₃, NH₃ or NH₄ group turns, a measured coupling is an average, and can be far smaller.", "The remaining notes are on the crystal's structure and ground state.", "In our tests on oxides of divalent Mn or Ni, the gap in r²SCAN with a U was mostly too narrow, by up to 1.8 eV.", "r²SCAN+U+rVV10 can choose the wrong magnetic order, or give one to a crystal that really has none."], "caution": "Some of these results are doubtful; see the notes after them.", "values": {"sites": {"N": {"Vzz_1e21_V_per_m2": -0.94, "asymmetry": 0.93, "isotope": "14N", "quadrupole_coupling_size_MHz": 0.466, "highest_NQR_line_MHz": 0.458}, "H1": {"Vzz_1e21_V_per_m2": 2.52, "asymmetry": 0.08, "isotope": "2H", "quadrupole_coupling_size_MHz": 0.174, "highest_NQR_line_MHz": 0.134}, "H2": {"Vzz_1e21_V_per_m2": 2.52, "asymmetry": 0.01, "isotope": "2H", "quadrupole_coupling_size_MHz": 0.174, "highest_NQR_line_MHz": 0.131}, "H3": {"Vzz_1e21_V_per_m2": 3.15, "asymmetry": 0.02, "isotope": "2H", "quadrupole_coupling_size_MHz": 0.217, "highest_NQR_line_MHz": 0.164}, "Ni": {"Vzz_1e21_V_per_m2": -2.9, "asymmetry": 0.11, "isotope": "61Ni", "quadrupole_coupling_size_MHz": 11.4, "highest_NQR_line_MHz": 5.69}, "C": {"Vzz_1e21_V_per_m2": 4.22, "asymmetry": 0.67}, "O": {"Vzz_1e21_V_per_m2": -10.9, "asymmetry": 0.78, "isotope": "17O", "quadrupole_coupling_size_MHz": 6.72, "highest_NQR_line_MHz": 1.84}, "Cl": {"Vzz_1e21_V_per_m2": -7.03, "asymmetry": 0.21, "Vzz_axis": "at 31° to the line to its nearest atom, an H", "isotope": "35Cl", "quadrupole_coupling_size_MHz": 13.9, "highest_NQR_line_MHz": 6.99}}}, "structure": {"cell": {"a": 7.483, "b": 11.311, "c": 6.734, "beta": 107.79}, "sites": [["N", "4e", 0, 0.3217, 0.25], ["H", "4e", 0, 0.6798, 0.25], ["H", "8f", 0.0171, 0.2688, 0.3805], ["H", "8f", 0.1139, 0.3756, 0.269], ["Ni", "4a", 0, 0, 0], ["C", "4e", 0, 0.7769, 0.25], ["O", "8f", 0.0099, 0.1736, 0.5863], ["Cl", "8f", 0.2328, 0.0431, 0.3285]], "relaxed_in": "r²SCAN+U+rVV10 (U = 2.4 eV on Ni)", "starting_structure": "a calculated one from the Materials Project"}, "ground_state": {"method": "r²SCAN+U+rVV10", "program": "our DFT code", "energy_above_hull_meV_per_atom": 50, "magnetic_order": "ferromagnetic", "kind_of_order_is_decided_in_this_method": false}, "notes_on_the_results": {"notes": ["By Löwdin's projections, Cl's p orbital along the axis of Vzz holds 1.95 electrons, and the two across it 1.85 each on average. These counts move charge from anions to cations, so they compare only between sites with like neighbours, and to about 0.03 electron. In our tests an imbalance of under 0.2 electron followed the gradient poorly.", "Where the asymmetry is near 1, Vzz's sign and axis say little.", "The remaining notes are on the crystal's structure and ground state.", "The magnetic order is undecided, since the lowest states are too close to rank with confidence.", "The gap depends on the order: in r²SCAN+U+rVV10 and on the same k-points, another state, with opposed spins and no net moment, has a gap that is 0.24 eV wider."]}, "run_times": {"this_property": ["Our DFT code, r²SCAN+U+rVV10 single point with electric field gradients (24 atoms, 160 k-points, spin-polarised): 30 s on 16 vCPUs (AMD EPYC).", "Our DFT code, r²SCAN+U+rVV10 single point (24 atoms, 160 k-points, spin-polarised): 41 s on 16 vCPUs (AMD EPYC).", "Together these used 19 vCPU-minutes."]}}